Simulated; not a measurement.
{"film": "amorphous In–Ga oxide (In:Ga = 1:5)", "defect": "an oxygen vacancy", "method": "Plane-wave PAW DFT in VASP 6.6.1, with the potentials In_d, Ga_d_GW, Zn, O and H, at 450 eV, in a periodic amorphous cell of about 72 metal atoms, made self-consistent at the one k-point (¼, ¼, ¼). Each run begins with a rough one in PBEsol, which in a charged cell gives a BRMIX warning, as it starts from neutral atoms. Every run is a single point at a structure that r²SCAN relaxed in our DFT code, in a cell that a learned potential had quenched. A defect's structure is a minimum from a search about one site. It needn't be the lowest there, nor its charge the stable one. The cell has one defect for about 100 O, and a uniform background cancels any charge. Its O are matched to the perfect film's by the least movement, which also names any vacant site, and a distance from the defect is from the nearest of that site and its H. r²SCAN and LAK are meta-GGAs, and HSE06 is a screened hybrid. A shift is a core electron's binding energy, as XPS sees it, less its element's mean in the perfect cell. An initial-state shift has no hole, and is that of the depth of r²SCAN's 1s level, for the metals too. A shift with the hole comes from the cost in total energy of taking an electron from one atom's O 1s, In 3d, Ga 2p or Zn 2p shell and out of the cell, while the valence electrons relax, without spin, and the atoms and the other core electrons are held. That cost less the 1s level's depth is set against its mean over eight O, or two atoms of that metal, drawn at random from the perfect cell, and the difference is added to the initial-state shift. A defect's cell is aligned with the perfect one on the levels of the half of the atoms that lie furthest from the defect. The atoms described are any hydroxyl's O, the nearest metal to any H on metal and, where electrons are trapped, the nearby metal or pair of metals whose spheres gain most s electrons in r²SCAN. Beside an H, those must also match the metals that hold the electrons in our DFT code. If that leaves no O or no metal, the most changed one is added, which is that within 4 Å whose 1s level the defect moves most, up or down. In, Ga and Zn count as bonded to O within 2.65, 2.35 and 2.5 Å, and to H within 2.45, 2.2 and 2.25, and H to O within 1.3.", "film's_making": "The film is modelled by 8 cubic, periodic and stoichiometric cells of 180 atoms, with no surface and no hydrogen of their own. A learned potential cooled each from a melt, at 10 K/ps from 1,900 to 700 K, at no pressure. r²SCAN relaxed the cells to zero pressure, though a cube keeps a shear stress of about 1 GPa, and aged them: it put a vacancy (neutral, and +2) or a proton at each O, or a hydride beside each metal atom, relaxed, undid that and relaxed again, and kept any form that was over 0.04 eV lower with no O–O or metal–metal bond. A wider search can still find lower ones. A sputtered or ALD film isn't made so, and its structure may differ.", "known_errors": "An initial-state shift can have the wrong sign beside a defect: in our first 450 or so defects, r²SCAN's hole added 0.4 to 1.0 eV at a hydroxyl, and took 0.3 to 1.0 eV from a metal with trapped electrons, 0.2 ± 0.1 from a hydride's metal and 0.1 ± 0.2 from an O beside a vacancy. Beside a charged defect that was alone, with no free carriers, the shifts would be roughly 0.2 eV higher for each positive charge and lower for each negative one, which can be 100% of them, and that isn't added. The few drawn atoms leave the zero of the shifts with a hole unsure by about 0.04 eV, or 8% of a shift of 0.5 eV. In five defects' cells, a cutoff of 600 eV or four k-points moved r²SCAN's shifts by at most 0.01 eV, or 2% of their mean size. Between gases, such shifts were within about 5% of those of PySCF with all electrons, though each metal had only two or three gases. No larger cell was tried, and no second code has repeated a film.", "lab_check": "Against hydroxyls' measured O 1s shifts in eight crystalline hydroxides and oxyhydroxides, r²SCAN's were 14% (0.16 eV) off on average, mostly too small, which passes our bar of 25%. LAK's and HSE06's were 12% off. In amorphous InGaZnO₄, ZnGa₂O₄ and ZnAl₂O₄, seven separations of O 1s from a metal's line, less the same in that metal's own oxide, were 92% (0.23 eV) off in r²SCAN, which misses that bar, though the sources themselves scatter by 0.1 to 0.3 eV. The shifts of metal–metal bonds in GaSe and InSe had the right sign and were 33% too small, but are too few for a test. No shift at a vacancy or a hydride was checked.", "series": "XPS shifts: oxygen vacancies in amorphous In–Ga oxide (In:Ga = 1:5)", "cell": {"name": "cell 3, site 167", "atoms_with_no_defect": "In12 Ga60 O108", "side_Å": 13.06, "film's_density_g/cm³": 5.5}, "charge": "0", "metals_about_the_vacant_site_in_the_perfect_film": "Ga3", "atoms_within_4_Å_of_the_defect_or_described_below,_by_their_numbers_in_this_cell,_xyz_in_Å": "the vacant site: 0.00 0.00 0.00; Ga 42: -0.07 -0.90 1.02; Ga 52: -1.66 0.04 -0.67; Ga 35: 1.99 0.84 -0.49; O 158: 0.57 2.03 -0.82; O 89: 1.80 -0.61 1.27; O 98: -0.20 -2.80 0.60; O 141: 2.57 -0.80 -1.16; O 149: -1.68 -1.50 -1.90; O 72: -0.80 2.17 1.98; O 93: -1.51 1.02 -2.46; O 124: -0.84 -1.15 2.74; O 169: -2.92 -1.00 0.49; O 135: 0.72 -0.37 -3.06; O 175: -2.80 1.54 -0.16; O 166: 2.46 1.95 0.97; Ga 65: -0.90 -3.03 -1.13; Ga 17: -0.30 2.42 -2.35; Ga 64: 2.98 -1.78 0.36; In 2: 0.61 3.35 0.96; O 96: 0.77 -2.90 -2.05; Ga 25: -2.58 2.09 1.59; Ga 28: -0.93 -1.05 -3.53; Ga 32: -2.76 -1.25 2.39; Ga 69: 2.15 -1.67 -2.82", "about_this_form": ["The perfect film here is a lower form of the cell, to which the search for this defect led, though the drawn atoms are the first form's."], "atoms": [{"line": "O 1s of atom 96", "is": "the most changed O within 4 Å", "neighbours_(and_how_many_O_each_metal_has)": "Ga at 1.81 Å (4 O), Ga at 1.91 Å (4 O), Ga at 2.01 Å (6 O)", "from_the_defect_Å": 3.63, "in_the_perfect_film": "Ga at 1.84 Å (4 O), Ga at 1.88 Å (6 O), Ga at 1.98 Å (6 O)", "moved_from_there_Å": 0.08, "initial-state_shift_in_r²SCAN_eV": 0.12, "of_which_the_change_from_the_perfect_film_eV": 0.57, "shift_with_the_hole_eV": {"r²SCAN": 0.15, "LAK": 0.16, "HSE06": 0.15}}, {"line": "Ga 2p of atom 42", "is": "a metal with a share of the trapped electrons", "neighbours": "O at 1.90, 1.91 and 1.95 Å; nearest metal Ga at 2.50 Å", "from_the_defect_Å": 1.36, "in_the_perfect_film": "O at 1.85, 1.85, 1.86 and 1.86 Å; nearest metal Ga at 3.06 Å", "moved_from_there_Å": 0.6, "s_electrons_gained_in_r²SCAN": 0.12, "initial-state_shift_in_r²SCAN_eV": -0.03, "of_which_the_change_from_the_perfect_film_eV": 0.04, "shift_with_the_hole_eV": {"r²SCAN": -0.43, "LAK": -0.47, "HSE06": -0.47}}, {"line": "Ga 2p of atom 52", "is": "a metal with a share of the trapped electrons", "neighbours": "O at 1.96, 1.97, 2.00 and 2.05 Å; nearest metal Ga at 2.50 Å", "from_the_defect_Å": 1.79, "in_the_perfect_film": "O at 1.87, 1.90, 1.91, 1.98 and 2.05 Å; nearest metal Ga at 3.09 Å", "moved_from_there_Å": 0.12, "s_electrons_gained_in_r²SCAN": 0.09, "initial-state_shift_in_r²SCAN_eV": 0.01, "of_which_the_change_from_the_perfect_film_eV": 0.04, "shift_with_the_hole_eV": {"r²SCAN": -0.39, "LAK": -0.42, "HSE06": -0.43}}], "other_atoms_within_4_Å": {"columns": "the atom (and its neighbours), its distance from the defect in Å, its initial-state shift in r²SCAN, and the change in that from the perfect film, in eV", "rows": ["Ga 35 (5 O) 2.21 0.51 0.38", "O 158 (InGa2) 2.26 0.21 0.48", "O 89 (InGa3, was InGa2) 2.28 0.20 0.32", "O 98 (Ga3) 2.87 0.10 0.06", "O 141 (Ga3) 2.93 0.12 0.24", "O 149 (Ga3) 2.95 -0.02 -0.09", "O 72 (In2Ga) 3.04 -0.20 0.23", "O 93 (InGa2) 3.06 -0.07 0.17", "O 124 (Ga3) 3.08 0.24 -0.22", "O 169 (Ga3) 3.12 -0.41 -0.35", "O 135 (Ga3) 3.16 -0.34 -0.02", "O 175 (Ga3) 3.21 0.04 -0.09", "O 166 (In2Ga2) 3.28 -0.17 -0.08", "Ga 65 (4 O) 3.36 0.44 0.19", "Ga 17 (4 O) 3.39 -0.01 0.31", "Ga 64 (4 O) 3.49 0.37 0.54", "In 2 (6 O) 3.53 -0.44 -0.04", "Ga 25 (4 O) 3.68 0.10 0.08", "Ga 28 (4 O) 3.80 0.01 -0.06", "Ga 32 (5 O, was 4 O) 3.85 0.05 -0.15", "Ga 69 (6 O) 3.92 -0.32 -0.01"]}, "initial-state_shifts_in_r²SCAN_of_the_cell's_107_O": {"mean_change_from_the_perfect_film_of_the_13_within_4_Å_eV": 0.09, "greatest_eV": {"here": 0.94, "at_the_same_sites_in_the_perfect_film": 0.9}, "number_over_+0.8_eV": {"here": 2, "at_the_same_sites_in_the_perfect_film": 3}}, "mean_seconds_for_one_hole_on_16_vCPUs,_with_the_last_two_starting_from_r²SCAN's_orbitals": {"the start in PBEsol": 271, "r²SCAN": 375, "LAK": 480, "HSE06": 3030}, "run_times": ["r²SCAN ground state, with core levels and field gradients, in VASP, 2 runs (179 to 180 atoms): 641 to 928 s each on 16 vCPUs (AMD EPYC).", "single points with a core hole in r²SCAN, then LAK, then HSE06, in VASP, 3 runs (179 atoms): 3,256 to 4,855 s each on 16 vCPUs (AMD EPYC, Intel Xeon).", "LAK ground state, with core levels and field gradients, in VASP (179 atoms): 791 s on 16 vCPUs (AMD EPYC).", "HSE06 ground state, with core levels and field gradients, in VASP (179 atoms): 3,055 s on 16 vCPUs (AMD EPYC)."]}